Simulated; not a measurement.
{"formula": "K2PbCoO4", "space_group": "I-4", "property": "magnetic ground state among collinear orders", "method": {"name": "r²SCAN+U (U = 2.3 eV on Co)", "program": "dft", "known_error": "On oxides and halides with a U in our tests, it told rightly whether a magnet has a net moment or is an antiferromagnet in 158 of 184, missed measured ordered moments by 0.3 μB on average, and gave an order to 10 of 11 that really have none. Its competing phases and elements may have used any of our builds. Put on one zero, their energies agreed within 0.13 meV per atom in nine of ten, but about one magnetic run in fifty ended in another state."}, "notes": ["The moments are spins alone, and a site's is that within a sphere whose radius is about 0.4 of its atom's shortest bond.", "The values with spin–orbit coupling rest on a further run, with no atom moved and the spins started along c. All the others leave it out.", "In our tests on oxides, the gap in r²SCAN with a U missed measured ones by 0.5 eV on average, and was about as often too wide as too narrow."], "caution": "Some of these results are doubtful; see the notes after them.", "structure": {"cell": {"a": 6.033, "c": 7.433}, "sites": [["K", "2a", 0, 0, 0], ["K", "2c", 0, 0.5, 0.25], ["Pb", "2b", 0, 0, 0.5], ["Co", "2d", 0, 0.5, 0.75], ["O", "8g", 0.1611, 0.2518, 0.6433]], "relaxed_in": "r²SCAN+U (U = 2.3 eV on Co)", "starting_structure": "a calculated one from the Alexandria database"}, "values": {"magnetic_order": "ferromagnetic", "kind_of_order_is_decided_in_this_method": true, "net_moment_μB_per_formula_unit": 3.0, "magnetisation_T": 0.26, "site_moments_μB": {"Co": 2.48, "O": 0.05}, "with_spin_orbit": {"sizes_of_spin_moments_μB": {"Co": 2.48}, "net_spin_moment_μB_per_formula_unit": 3.0}, "without_it_on_the_same_k_points": {"sizes_of_spin_moments_μB": {"Co": 2.48}, "net_spin_moment_μB_per_formula_unit": 3.0}, "list_of_orders": [{"order": "parallel spins", "energy_meV_per_magnetic_atom": 0}, {"order": "spins opposed in half of the Co–Co pairs at 5.66 Å, none at 6.03 Å and all at 7.43 Å", "energy_meV_per_magnetic_atom": 2.0}, {"order": "spins opposed in half of the Co–Co pairs at 5.66 Å, half at 6.03 Å and all at 7.43 Å", "energy_meV_per_magnetic_atom": 2.1}, {"order": "spins opposed in half of the Co–Co pairs at 5.66 Å, all at 6.03 Å and none at 7.43 Å", "energy_meV_per_magnetic_atom": 2.1}, {"order": "spins opposed in all of the Co–Co pairs at 5.66 Å, none at 6.03 Å and none at 7.43 Å", "energy_meV_per_magnetic_atom": 4.3}]}, "ground_state": {"method": "r²SCAN+U", "program": "dft", "energy_above_hull_meV_per_atom": 56}, "notes_on_the_results": {"notes": ["By their coarse meshes of k-points, the list's energies can be several meV off.", "This is the lowest state found from eight collinear starts. The list's distances and energies, per Co, are from rougher runs with fewer k-points, on the structure relaxed from parallel spins. With the full k-points, and relaxed only where that promised a gain, the best other state (spins opposed in half of the pairs at 5.66 Å, half at 6.03 Å and all at 7.43 Å) lies 2.1 meV per Co higher. The list leaves out further states, from +2.3 up.", "The electrons with a U may settle in several states, and this is the lowest that a search found in this cell."]}}